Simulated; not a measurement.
{"formula": "Cu", "space_group": "P6_3/mmc", "property": "relaxed structure and formation energy", "method": {"name": "r²SCAN", "program": "dft", "known_error": "On elements in our tests, it missed measured volumes by 1.5% on average. Its competing phases and elements may have used any of our builds. Put on one zero, their energies agreed within 0.13 meV per atom in nine of ten, but about one magnetic run in fifty ended in another state."}, "notes": ["A learned potential took the relaxation's first steps, and DFT finished it. No distortion of lower symmetry was looked for, except any that an order of spins or orbitals brings, so the crystal may be unstable against one.", "The hull is built from a list of measured and predicted phases of these elements, in the same method. Most of those were relaxed by a learned potential and then loosely by DFT, which in a few left the potential's cell as it was.", "In our tests the cohesive energies of 22 transition metals missed by 0.4 eV per atom on average, and a compound carries its elements' errors in proportion.", "The states at the Fermi level are averaged over about 0.1 eV.", "The formation energy is relative to fcc Cu.", "The relaxed crystal is itself among the listed phases, one from the Materials Project."], "structure": {"cell": {"a": 2.527, "c": 4.14}, "sites": [["Cu", "2c", "1/3", "2/3", 0.25]], "relaxed_in": "r²SCAN", "before_relaxation": {"source": "a calculated one from the Open Quantum Materials Database", "space_group": "P6_3/mmc", "cell": {"a": 2.545, "c": 4.185}, "sites": [["Cu", "2c", "1/3", "2/3", 0.25]]}}, "values": {"formation_energy_eV_per_atom": 0.009, "energy_above_hull_meV_per_atom": 9, "cohesive_energy_eV_per_atom": 3.89, "band_gap_eV": 0.0, "states_at_fermi_level_per_eV_per_atom": 0.31, "unenhanced_sommerfeld_coefficient_mJ_per_K2_per_mol_of_atoms": 0.74, "density_g_per_cm3": 9.22, "volume_Å3_per_atom": 11.45, "magnetic_order": "none", "dimensions_of_bonding": 3, "is_polar": false, "nearest_neighbours_Å": {"Cu–Cu": 2.53}, "neighbours": {"Cu": "12 Cu at 2.53 Å [anticuboctahedron]"}}, "measured": ["Measured on Cu (Fm-3m): Sommerfeld coefficient 0.7 mJ/(K²·mol of atoms) (approximate).", "Measured on Cu (Fm-3m): Sommerfeld coefficient 0.67 mJ/(K²·mol of atoms) (low-temperature specific heat).", "Measured on Cu (Fm-3m): band gap 0 eV (a metal, no gap).", "Measured on Cu (phase not stated): band gap 0 eV (a metal, no gap).", "Measured on Cu (Fm-3m): cohesive energy 339 kJ/mol (heat of atomization).", "Measured on Cu (Fm-3m): cohesive energy 81.2 kcal/mol (at 0 K).", "Measured on Cu (fcc, Fm-3m): cohesive energy 337.6 kJ/mol (heat of sublimation at 298 K).", "Measured on Cu (Fm-3m): density 8940 kg/m³ (annealed).", "Measured on Cu (Fm-3m): density 8900 kg/m³ (300 K).", "Measured on Cu (Fm-3m): volume 11.81 Å³/atom (diffraction)."], "notes_on_the_results": {"notes": ["Another structure of this formula, a measured one (COD 9013014) in space group Fm-3m, lies 9 meV per atom below the crystal. That structure has a formation energy of 0.000 eV per atom and 11.5 Å³ per atom, and is listed with 1 atom in its primitive cell. On its own mesh of k-points, that structure's gap is zero in r²SCAN.", "No lower state came from starting with parallel spins."]}, "run_times": {"relaxation_and_ground_state": ["The learned potential PET-MAD, first guess at the structure, which DFT may not use (2 atoms): 14 s on 4 vCPUs (Intel Xeon).", "r²SCAN single point, 3 runs (2 atoms): from 4 s (486 k-points, spin-polarised) to 6 s (2,890 k-points, spin-polarised, light settings) on 4 vCPUs (AMD EPYC), summing to 15 s.", "r²SCAN relaxation, 2 runs (2 atoms): 10 s (4,800 k-points, 5 steps) and 16 s (10,816 k-points, 6 steps) on 4 vCPUs (AMD EPYC).", "r²SCAN single point with band energies (2 atoms, 2,560 k-points, bands at 638 k-points): 6 s on 4 vCPUs (AMD EPYC).", "Together these used 4.1 vCPU-minutes."]}}